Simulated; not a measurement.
{"material": "amorphous Si₀.₈Hf₀.₂O₂ on InGaAs₂", "family": "amorphous insulators on silicon, germanium and other cubic channels", "design": {"channel": "InGaAs2", "host": "Si", "guest": "Hf", "share": 0.2, "nitrogen": 0}, "what": "band alignment of amorphous Si₀.₈Hf₀.₂O₂ and InGaAs₂(001), as the mean of 10 stacks", "method": "A stack is periodic, with two abrupt interfaces on InGaAs₂(001), and has no native oxide, interlayer, hydrogen or fixed charge. Both of the channel's faces end in Ga and In. The insulator has just enough extra anions to take the electrons of the faces' cut bonds. The channel is an unstrained, ordered cell of eight atoms, and not a random alloy. The insulator was melted and quenched between the faces by the learned potential PET-MAD, with every mass set to 25 u, under restraints that keep the channel whole, its back bonds free of anions, the anions apart and the film unpolarised. Then r²SCAN relaxed it for up to about eight steps at one k-point, with the channel's inner planes held, and lined up the two sides by the potentials at their atoms. The insulator's edges are medians over 6 cells of the glass alone, which PET-MAD quenched and r²SCAN relaxed. They are from PBE0 with 1/ε∞ of exact exchange, in one snapshot of PET-MAD's zero-point and 300 K vibrations. The channel's edges are HSE06's at r²SCAN's lattice, with the valence edge raised as spin–orbit coupling raises r²SCAN's. The code is our DFT code, but for the channel's lattice and spin–orbit shift and the glass's ε∞, which are VASP's. The optical permittivity is from r²SCAN in VASP.", "check_against_measurements": {"summary": "This method failed its check, against internal photoemission from one group on 12 channels and photoemission from seven groups on silicon. Between channels, a change in the insulator's conduction edge over the channel's valence edge was 0.68 eV off (root mean square), where 0.5 was allowed and predicting no change gives 0.70. A change of insulator was 0.69 eV off for electrons, against 0.64, and 0.87 for holes, against 0.92. Without silica, both were about twice as far off as predicting no change. Against internal photoemission, the conduction edges of insulators other than silica lay 0.5 eV too low on silicon, on average, and 0.5 eV too high on germanium. Barriers for holes were 0.7 eV too high on average, and Al₂O₃'s and HfO₂'s on silicon 0.9 to 2.3 eV too high. Nine of the alloy channels weren't compared, SiGe among them. The channel's gap, which the barrier for electrons subtracts, is unchecked, as are the density, the permittivity and the bonds.", "properties": {}}, "caveats": ["The potential feels no long-range field, and it sets where the ions near the interface end up, and so the interface's dipole. Melting eight pairs again in r²SCAN moved their mean barriers by up to 0.7 eV, and the standard errors leave that out.", "A stack has a gap if r²SCAN gives it over 0.3 eV at its one k-point. The others are averaged in, and the mean is unsound if they are the majority.", "By our own rule, a cell is partly crystallised if its cations' strongest Bragg peak is over half a perfect crystal's. Glassy ones have 0.15 to 0.4 of it, and some lie between.", "The hybrid's gaps of these glasses can miss those of real films by about 2 eV either way. Silica's is 9.9 eV against a measured 8.9 (Afanas'ev and Stesmans, 2000)."], "percent_of_stacks_with_a_gap": 90.0, "channel_gap_ev": 0.52, "values": {"electron_barrier_ev": 4.551, "hole_barrier_ev": 3.884, "insulator_gap_ev": 8.956, "density_g_cm3": 3.265, "optical_permittivity": 2.344}, "standard_errors_of_sampling": {"electron_barrier_ev": 0.238, "hole_barrier_ev": 0.126, "insulator_gap_ev": 0.178, "density_g_cm3": 0.031, "optical_permittivity": 0.02}, "standard_deviation_between_stacks_ev": 0.372, "with_the_glass_edges_from": {"r2scan": {"electron_barrier_ev": 3.576, "hole_barrier_ev": 1.667}, "hse06": {"electron_barrier_ev": 3.838, "hole_barrier_ev": 2.49}, "dielectric_dependent_pbe0_at_rest": {"electron_barrier_ev": 4.649, "hole_barrier_ev": 4.074}}, "partly_crystallised_but_counted_with_the_rest": {"stacks": "0 of 10", "cells_of_the_glass": "0 of 6"}, "definitions": "The barrier for holes is the channel's valence edge less the insulator's, and that for electrons is the insulator's conduction edge less the channel's. By our own rule, the glass's valence edge passes over one filled level for every 20 anions, which in oxides usually puts it 0.2 to 0.7 eV under the highest, and with nitrogen can put it further. Its conduction edge passes over up to as many empty levels that are spread over fewer than ten atoms.", "run_times": ["r²SCAN and HSE06 on the channel's crystal in our DFT code (8 atoms): 279 s on 16 vCPUs (AMD EPYC).", "melt, quench and vibrations of the glass with PET-MAD, 6 runs (105 atoms): 878 to 936 s each on 4 vCPUs (Intel Xeon).", "r²SCAN relaxation of the glass in our DFT code, 6 runs (105 atoms): 92 to 231 s each on 16 vCPUs (AMD EPYC, Intel Xeon).", "levels of the glass in our DFT code, once with HSE06 and twice with dielectric-dependent PBE0, 6 runs (105 atoms): 227 to 608 s each on 16 vCPUs (AMD EPYC, Intel Xeon).", "melt and quench of the insulator on the channel with PET-MAD, 10 runs (250 atoms): 634 to 1,808 s each on 16 vCPUs (AMD EPYC, Intel Xeon).", "r²SCAN relaxation of the stack in our DFT code, 10 runs (250 atoms): 285 to 564 s each on 16 vCPUs (AMD EPYC, Intel Xeon)."]}